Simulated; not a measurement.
{"formula": "RbLi3Ta4O12", "space_group": "Im-3", "property": "spin–orbit splittings at the band edges", "method": {"name": "r²SCAN with spin–orbit coupling", "program": "dft", "known_error": "In our tests on 11 semiconductors with no atom heavier than tellurium, r²SCAN's split-off energies were typically 5% under the measured ones (in Carrier and Wei, arXiv:cond-mat/0403409), while its gaps are usually too narrow, and its spin splittings have had only one test against measurement (Sakano et al., arXiv:1205.3005)."}, "notes": ["The bands, and so the gap, were made self-consistent with spin–orbit coupling, with no atom moved.", "The crystal has an inversion, which with time reversal keeps every level twofold, so no band's spins are split.", "The remaining notes are on the crystal's structure and ground state.", "In a wide-gap oxide of Ti, V, Nb, Ta, Mo or W, the gap in r²SCAN is typically 0 to 15% below the measured edge of absorption, by our tests."], "structure": {"cell": {"a": 7.659}, "sites": [["Rb", "2a", 0, 0, 0], ["Li", "6b", 0, 0.5, 0.5], ["Ta", "8c", 0.25, 0.25, 0.25], ["O", "24g", 0, 0.1977, 0.2993]], "relaxed_in": "r²SCAN", "starting_structure": "a calculated one from the Alexandria database"}, "values": {"r²SCAN_gap_without_the_coupling_eV": 3.43, "r²SCAN_gap_with_the_coupling_eV": 3.34, "valence_top_at": "Γ", "conduction_bottom_at": "Γ", "valence_spin_splitting_meV": 0, "valence_spin_splitting_coefficient_α_eV_Å": 0, "conduction_spin_splitting_meV": 0, "conduction_spin_splitting_coefficient_α_eV_Å": 0}, "ground_state": {"method": "r²SCAN", "program": "dft", "energy_above_hull_meV_per_atom": 59, "magnetic_order": "none"}, "notes_on_the_results": {"notes": ["Without the coupling, neither edge is a threefold level that lies clear of the other bands, so no split-off energy is given."]}, "run_times": {"this_property": ["r²SCAN+SOC single point with band energies (20 atoms, 4×4×4 k-mesh, with a search for the band edges over many further k-points): 4 s on 16 vCPUs (AMD EPYC)."]}}